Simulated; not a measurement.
{"formula": "Ca2AgZn5", "space_group": "Cmcm", "property": "orbital make-up of the electronic states", "method": {"name": "r²SCAN, with Löwdin's projections of the states", "program": "our DFT code", "known_error": "In our tests on 61 crystals, our DFT code and VASP agreed within 0.05 eV on a centre and 1 point on a share nine times in ten, but another choice of orbitals often changes a share by 10 to 60% of itself, and typically moves a centre by 0.1 eV, or by 0.3 for an early metal's d and 0.7 for a metal's p."}, "notes": ["Our DFT code projects the states on free atoms' orbitals, made orthogonal by Löwdin's method, and our own script averages over energy, so counts and shares are approximate.", "A shell's centre is the mean energy of the middle 80% of its filled states, over all its element's atoms, and its marks are the means around their 10% and 90% points. Its count includes its share of the bonds, so a formally empty shell has one too.", "In our tests against measurement (in arXiv:1505.05245 and arXiv:2007.11150), r²SCAN put the d states of Zn and Cd 1.6 to 3.2 eV too high.", "Energies are from the Fermi level, and states are counted down to −12 eV, or −17 for Zn 3d. A shell may have gaps between its marks, so its centre is a mean and needn't be a level. Weight in a distant band can pull a mark far out, and the centre too.", "Densities of states are of both spins, and are converged to about 5%, except beside narrow peaks and in dips. Those at the Fermi level are averaged over about 0.1 eV, so beside a steep edge they take in its tail.", "The empty d shell of Ca is projected on for the shares, and not for the counts.", "The d shell of Ca is wide enough to take in part of the neighbours' states, so its weight at the Fermi level can be too high."], "caution": "Some of these results are doubtful; see the notes after them.", "structure": {"cell": {"a": 4.341, "b": 16.172, "c": 9.057}, "sites": [["Ca", "4a", 0, 0, 0], ["Ca", "4c", 0, 0.1996, 0.25], ["Ag", "4c", 0, 0.5568, 0.25], ["Zn", "4c", 0, 0.3956, 0.25], ["Zn", "8f", 0, 0.1842, 0.6114], ["Zn", "8f", 0, 0.3436, 0.518]], "relaxed_in": "r²SCAN", "starting_structure": "a calculated one from the Alexandria database"}, "values": {"filled_shells": {"Ag 4d": {"electrons_per_atom": 9.9, "centre_eV": -5.08, "lower_mark_eV": -5.6, "upper_mark_eV": -4.7}, "Zn 3d": {"electrons_per_atom": 10.0, "centre_eV": -7.46, "lower_mark_eV": -8.0, "upper_mark_eV": -7.0}}, "states_at_the_fermi_level_per_eV_per_atom": 0.43, "mean_states_per_eV_per_atom_in_ranges_from_the_fermi_level": {"−1.5 to 0 eV": 0.38, "−0.3 to 0 eV": 0.46, "0 to 0.3 eV": 0.45, "0 to 1.5 eV": 0.43}, "shares_at_the_fermi_level_percent": {"Ca 3d": 35, "Zn 3d": 1, "Ag 4d": 1, "the rest": 63}, "states_at_the_fermi_level_per_eV_per_atom_of_its_element": {"Ca 3d": 0.61, "Ag 4d": 0.03, "Zn 3d": 0.006}}, "ground_state": {"method": "r²SCAN", "program": "our DFT code", "energy_above_hull_meV_per_atom": 23, "magnetic_order": "none"}, "notes_on_the_results": {"notes": ["Within 1.5 eV of the Fermi level the density of states, per eV and atom and averaged over about 0.1 eV, is highest (0.46) at −0.15 eV. Within 1.5 eV of the Fermi level it is lowest (0.29) at the lower end of that range.", "The rest of the states lies in shells that aren't named, such as most elements' outer s, or in no orbital, as between the atoms. At the Fermi level it is so large that the named shells are a poor description. Most metals' empty p shells aren't projected on, so their neighbours' counts and shares take in part of that weight."]}, "run_times": {"this_property": ["Our DFT code, r²SCAN single point with density of states, 2 runs (16 atoms, 324 k-points, 2,048-point k-mesh for the density of states): 53 to 76 s each on 16 vCPUs (AMD EPYC).", "Of these, the runs added for the analysis of the shells (methods run: r²SCAN) used 14 vCPU-minutes.", "Of these, the runs added for the analysis of the Fermi level (methods run: r²SCAN) used 20 vCPU-minutes.", "A calculation may also rest on runs that weren't added for it."]}}